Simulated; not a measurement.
{"formula": "Ni2Rh4Pt3", "space_group": "C2/m", "property": "magnetocrystalline anisotropy and orbital moments", "method": {"name": "r²SCAN with spin–orbit coupling, in the projected form, by second variation, summed by tetrahedra, without the spins' canting", "program": "dft", "known_error": "On 20 ferromagnetic metals in our tests, given their measured structures and orders, it had the measured easy direction for 16 and the anisotropy constant within a factor of two for 10, but another order can reverse its sign. r²SCAN has no unique form for spins that can tilt. On 60 random magnets with small cells, in the DFT code but with smearing, older PAW data and coarser k-meshes, the spin–orbit part in its multicollinear form, which we trust less, differed from the projected form's by a median of 21%, and had the other sign for 6."}, "notes": ["The anisotropy field is 2K/M, the magnetic hardness is √(K/μ₀M²), and the bound on the energy product is for a coercivity as large as that field.", "With so heavy an element, second variation can be a third off a self-consistent result.", "The anisotropy is for 0 K, and includes the dipolar energy. We haven't tested the orbital moments against measurements.", "An element's sites are numbered as they come in the structure.", "The remaining notes are on the crystal's structure and ground state.", "The magnetic orders were compared without spin–orbit coupling, which is strong on Rh, and can change which is lowest.", "r²SCAN can give a metal moments that are too large, or that the real one lacks, and can choose the wrong order."], "structure": {"cell": {"a": 11.44, "b": 3.797, "c": 6.007, "beta": 108.46}, "sites": [["Ni", "4i", 0.3305, 0, 0.9993], ["Rh", "4i", 0.2213, 0, 0.3302], ["Rh", "4i", 0.4424, 0, 0.6682], ["Pt", "2a", 0, 0, 0], ["Pt", "4i", 0.1154, 0, 0.6751]], "relaxed_in": "r²SCAN", "starting_structure": "a calculated one from the Alexandria database"}, "values": {"anisotropy_constant_MJ_per_m3": 1.35, "anisotropy_energy_meV_per_magnetic_atom": 0.17, "easy_axis": "[1 0 −0.37]", "hard_axis": "[104]", "direction_is_clear_of_the_k_point_error": true, "anisotropy_field_T": 6.3, "magnetic_hardness_parameter": 2.4, "bound_on_the_energy_product_kJ_per_m3": 59, "spin_magnetisation_T": 0.54, "orbital_moments_μB": {"spins along [1 0 −0.37]": {"Ni": 0.037, "Rh1": 0.052, "Rh2": 0.033, "Pt1": 0.038, "Pt2": 0.094}, "spins along b": {"Ni": 0.043, "Rh1": 0.059, "Rh2": 0.048, "Pt1": 0.045, "Pt2": 0.083}}}, "ground_state": {"method": "r²SCAN", "program": "dft", "energy_above_hull_meV_per_atom": 38, "magnetic_order": "ferromagnetic"}, "notes_on_the_results": {"notes": ["Spin–orbit coupling is added to the collinear state by second variation. In r²SCAN the spin moments within atomic spheres are Ni 1.08, Rh1 0.78, Rh2 0.67, Pt1 0.29, Pt2 0.33 μB. The magnetic atoms are taken to be those of Ni, Rh1 and Rh2.", "The easiest direction is [1 0 −0.37]. Spins along b cost 0.174 meV per magnetic atom more, and along [104], the hardest, 0.248. The barrier between the first two is K = 1.35 MJ/m³, to within about 0.20 from the k-points and how they are summed.", "In meV per magnetic atom, the energy along b less that along [1 0 −0.37] is made of +0.123 from spin–orbit coupling in second variation with smearing, +0.051 from removing the smearing and +0.000 from the dipolar fields between the atoms (without a sample's shape). Half the change in each element's spin–orbit energy is Ni −0.040, Rh +0.085, Pt +0.088. That splits what two elements cause together equally between them, and would add up to the first part if second order were exact.", "Orbital moments are means over a site's atoms, projected on orthogonalised (Löwdin) atomic orbitals, in second variation, and positive where parallel to the atom's spin.", "The dipolar part is summed over the spin density of the run without spin–orbit coupling. It leaves out each atom's field on itself, taking an atom to be all the points that lie nearest to it.", "In its projected form, r²SCAN sees the spin density only along the direction that is being tested, so a tilt of the spins away from that direction has no exchange field. Symmetry lets the spins cant when they lie along some of these directions. The projected form leaves out the energy of that canting, which can exceed the whole anisotropy, and reverse its sign.", "The finest k-mesh has 9,720 points. The directions' energies are summed on it by tetrahedra, which have no smearing but converge more slowly with the k-mesh. The density, the spin and orbital moments and the elements' shares have a Gaussian smearing of 0.1 eV. The PAW data and the cutoff, of 627 eV, are the defaults of the DFT code."]}, "run_times": {"this_property": ["r²SCAN single point (9 atoms, 360 k-points, spin-polarised): 68 s on 8 vCPUs (Intel Xeon).", "NumPy and SciPy, dipolar sum over the spin density: 8 s on 8 vCPUs (Intel Xeon).", "r²SCAN single point with force-theorem magnetic anisotropy, continued from the converged state, 2 runs (9 atoms, 360 k-points, spin-polarised): 14 min (2,880-point k-mesh for the non-self-consistent bands) and 27 min (9,720-point k-mesh for the non-self-consistent bands) on 8 vCPUs (Intel Xeon).", "Together these used 5.6 vCPU-hours."]}}